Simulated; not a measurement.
{"formula": "HfAgGa", "space_group": "P-6m2", "property": "electric field gradients and quadrupole couplings", "method": {"name": "r²SCAN", "program": "dft", "known_error": "In our tests on 74 crystals, 83 quadrupole couplings of various elements lay typically 10% from the measured ones, and within 25% four times in five, though small ones can be far off."}, "notes": ["The gradients are for atoms at rest. Vzz is the tensor's principal value of largest size. A coupling is the size of eQVzz/h, for the isotope's tabulated quadrupole moment Q (Stone, IAEA, INDC(NDS)-0833, 2021).", "Spin–orbit coupling is left out, which can move the gradients at and beside Hf. In our tests it moved some heavy elements' by next to nothing, and Bi's in Bi₂Se₃ by over half."], "caution": "Some of these results are doubtful; see the notes after them.", "structure": {"cell": {"a": 4.474, "c": 3.084}, "sites": [["Hf", "1a", 0, 0, 0], ["Ag", "1d", "1/3", "2/3", 0.5], ["Ga", "1f", "2/3", "1/3", 0.5]], "relaxed_in": "r²SCAN", "starting_structure": "a calculated one from the Alexandria database"}, "values": {"sites": {"Hf": {"Vzz_1e21_V_per_m2": -26.8, "asymmetry": 0.0, "isotope": "177Hf", "quadrupole_coupling_size_MHz": 2183, "highest_NQR_line_MHz": 468}, "Ag": {"Vzz_1e21_V_per_m2": 8.92, "asymmetry": 0.0}, "Ga": {"Vzz_1e21_V_per_m2": 5.79, "asymmetry": 0.0, "Vzz_axis": "along c", "isotope": "69Ga", "quadrupole_coupling_size_MHz": 23.9, "highest_NQR_line_MHz": 12.0}}}, "ground_state": {"method": "r²SCAN", "program": "dft", "energy_above_hull_meV_per_atom": 139, "magnetic_order": "none"}, "notes_on_the_results": {"notes": ["By Löwdin's projections, Ga's p orbital along the axis of Vzz holds 0.78 electrons, and the two across it 0.98 each on average. These counts move charge from anions to cations, so they compare only between sites with like neighbours, and to about 0.03 electron. In our tests an imbalance of under 0.2 electron followed the gradient poorly.", "At Hf and Ag, a coarser mesh of k-points may change the gradient by up to a quarter, or by 0.04 × 10²¹ V/m² where it is small.", "The remaining notes are on the crystal's structure and ground state.", "Learned potentials relaxed some other structures of this formula and put them higher, and DFT didn't calculate them, so one may still be lower."]}, "run_times": {"this_property": ["r²SCAN single point with electric field gradients (3 atoms, 22,500 k-points): 21 s on 16 vCPUs (Intel Xeon).", "r²SCAN single point with electric field gradients (3 atoms, 8,424 k-points): 42 s on 4 vCPUs (Intel Xeon).", "r²SCAN single point (3 atoms, 4,725 k-points): 36 s on 4 vCPUs (Intel Xeon).", "Together these used 11 vCPU-minutes."]}}